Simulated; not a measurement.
{"step": "AlH(N(CH3)2)* → AlH* + N(CH3)2*", "face": "D0₂₃-ZrAl₃(110)", "about": "Part of a network of reactions for the thermal atomic layer deposition of ZrAl3 on itself. The slab was cut from the crystal at rev-vdW-DF2's lattice (a = 4.007, c = 17.296 Å), and is 8.6 Å thick, with its lowest 57% of atoms held and Al outermost. In rev-vdW-DF2 it had the lowest surface energy of 26 endings of 5 low-index faces that aren't polar, each in its smallest cell, at chemical potentials midway between those of the film's equilibria with its two neighbouring solids. In rev-vdW-DF2's tests of this slab with Cl, CO and an adatom, a finer k-mesh than the energies' moved an energy of adsorption by up to 0.03 eV (1.9%), a wider cell (where the site was the same) by 0.01 eV (0.7%), and more held layers by 0.05 eV (3.6%), where the percentages are of those energies' mean size. The film is taken to be this form of the crystal, though it may grow in another, or be amorphous.", "method": "Plane-wave PAW DFT in our DFT code. rev-vdW-DF2 made the structures and vibrations, from starts that learned potentials proposed, and r²SCAN+rVV10, optB88-vdW and RPBE are single points on those structures. optB88-vdW is close kin to rev-vdW-DF2, so their agreement shows little, and RPBE has no dispersion, so it binds large fragments too weakly. A star marks what is adsorbed. Each fragment is alone in its cell on a clean face, where a film that grows is crowded and rough. Energies are electronic, with no zero-point energy unless they say so. The slab is Al66Zr18, with its lowest 48 atoms held, in a cell of 1.47 nm² by 25 Å, with a dipole correction. Its k-mesh is 2×2 shifted for structures and 3×3 shifted for energies, which are extrapolated from a Gaussian smearing of 0.2 eV. Each energy had a search for lower electronic states. rev-vdW-DF2's also tested for a magnet, and the other methods have spin only where it found one. Wavenumbers are with the slab held still, so by the reduced mass the stretch of a bond to one of its atoms is too low, by up to about half where that atom is much the lighter. Reactants and products are each at their lowest found, and apart, from runs that aren't among those timed here. Atoms count as bonded within 1.22 times the sum of their covalent radii plus 0.1 Å, and hollows of different stacking aren't told apart.", "search": "The learned potential PET-MAD began 18 scans and 40 guesses with the bonds half made, and refined the lowest, which it also tried at 24 other places. Another learned potential climbed from 32 copies of the lowest tops. DFT tried 2 of the lowest paths, and a lower one may exist. Moves between sites and conformers are taken to be faster than the step. One calculator jumped between all these structures, which is the likely cause of any warning on its trajectory's energy.", "known_errors": ["Against 15 barriers of small molecules on Ru, Rh, Ir and NiAl, derived from measurements (three are those of functionals that match molecular beams, one of them RPBE), the mean absolute error was 0.41 eV (46% of the mean size) in rev-vdW-DF2, 0.50 (55%) in r²SCAN+rVV10, 0.35 (39%) in optB88-vdW and 0.16 (18%) in RPBE. On average rev-vdW-DF2 put the 7 from the gas 0.56 eV (77%) too low, the 5 splittings on the surface 0.29 eV (31%) too low and the 3 recombinations 0.28 eV (22%) too high. In rev-vdW-DF2, 29 differences between them of over 0.2 eV (0.87 on average) were 58% off, and 86% had the right sign. So rev-vdW-DF2 missed our pass mark (0.2 eV and 25%, with differences under 50% off and 85% right in sign). RPBE met it. Trends between faces are barely tested. No measured case had a halogen, a precursor or a large ligand, or was on Mo or a silicide.", "In all 26 whole reactions that were checked against tabulated enthalpies (of metal halides, carbonyls and RuO₄), all four methods put the way from the gaseous precursor to the film too far uphill, by a mean 1.6 to 1.9 eV a molecule (47% to 57% of the mean size). Their spread doesn't show this error, and how it's shared among the steps is unknown.", "A random 162 steps were searched again on PET-MAD alone, about three times as hard and from another seed. In rev-vdW-DF2 its top was over 0.1 eV lower (about 14% of a typical barrier) in 24, and that much higher in 11. Only 10 of the lower ones were converged saddles that lead to the products, and those were at most 0.5 eV lower.", "As a test of the program alone, VASP made r²SCAN+rVV10 single points on the same structures for 1099 steps of smaller fragments without spin. Its barriers differed from our DFT code's by a mean 0.004 eV (0.6% of their mean size), and by at most 0.03."], "outcome": "The top is a saddle that was converged on DFT's forces, with a negative curvature along its mode. DFT relaxations from its two sides gave the structures before and after it. Those could stop at 0.05 eV/Å, so either may be a shelf and no true minimum.", "top_above_the_reactants_eV": {"rev-vdW-DF2": 0.78, "r²SCAN+rVV10": 0.84, "optB88-vdW": 0.79, "RPBE": 0.68, "range": "0.16 eV, 21% of their mean size (0.06 eV without RPBE)"}, "reaction_energy_eV": {"rev-vdW-DF2": -0.06, "r²SCAN+rVV10": -0.15, "optB88-vdW": -0.02, "RPBE": -0.12, "range": "0.13 eV, of values near zero (0.13 eV without RPBE)", "signs": "too near zero to tell"}, "rates": {"about": "By transition-state theory, at kT/h over the highest in free energy of the top and the two sides, with no tunnelling, diffusion or count of equivalent paths. Where two fragments meet, a constant is per site, and is to be multiplied by both coverages. The adsorbate's atoms vibrate harmonically on a rigid slab, with imaginary modes and those under 50 cm⁻¹ raised to that, which understates the entropy of what is loosely bound.", "°C": [200, 300, 400], "forward": {"rev-vdW-DF2_zero_point_change_to_the_top_eV": -0.05, "rev-vdW-DF2_prefactor_over_the_top_at_300_°C_per_s": "2.4e+13", "log10_rate_constant_per_s": {"rev-vdW-DF2": [5.5, 7.0, 8.0], "r²SCAN+rVV10": [4.9, 6.4, 7.5], "optB88-vdW": [5.4, 6.9, 7.9], "RPBE": [6.6, 7.9, 8.7], "range": [1.7, 1.5, 1.2], "range_without_RPBE": [0.6, 0.6, 0.5]}}, "backward": {"rev-vdW-DF2_zero_point_change_to_the_top_eV": -0.03, "rev-vdW-DF2_prefactor_over_the_top_at_300_°C_per_s": "2.1e+13", "log10_rate_constant_per_s": {"rev-vdW-DF2": [4.7, 6.3, 7.3], "r²SCAN+rVV10": [3.2, 5.0, 6.2], "optB88-vdW": [5.0, 6.5, 7.5], "RPBE": [5.2, 6.7, 7.7], "range": [2.0, 1.7, 1.5], "range_without_RPBE": [1.8, 1.5, 1.3]}}}, "in_rev-vdW-DF2": {"apart": {"AlH(N(CH3)2)*": "Al to 4 Al and 1 Zr; N to 1 Al", "AlH*": "Al to 5 Al", "N(CH3)2*": "N to 2 Al"}, "along_the_path": {"before": {"eV_against_the_top_on_the_structures_mesh": -0.69, "parting_Al1–N6_Å": 2.0, "bonded": "Al to 3 Al and 1 Zr; N to 1 Al"}, "top": {"eV_against_the_top_on_the_structures_mesh": 0.0, "parting_Al1–N6_Å": 3.05, "bonded": "Al to 3 Al and 1 Zr; N to 1 Al"}, "after": {"eV_against_the_top_on_the_structures_mesh": -0.77, "parting_Al1–N6_Å": 4.08, "bonded": "Al to 3 Al and 1 Zr; N to 2 Al"}}, "at_the_top": {"bonds_to_the_slab_Å": {"Al1–Zr(s)": [2.7], "Al1–Al(s)": [2.78, 2.91, 2.91], "N6–Al(s)": [1.86]}, "own_bonds_Å": {"C2–N6": 1.46, "N6–C7": 1.46, "Al1–H11": 1.6}, "bader_charge_e": -0.87, "bader_charges_e": {"Al1": 0.59, "C2": 0.33, "N6": -1.39, "C7": 0.33}, "work_function_eV": {"clean": 4.21, "with_it": 4.12}, "d_band_centre_of_the_bonded_atoms_when_clean_eV": 1.24, "largest_move_of_a_slab_atom_Å": 0.18, "wavenumbers_cm-1": "130i 62 72 108 121 151 220 228 257 272 278 374 432 490 936 1039 1068 1112 1135 1226 1386 1408 1413 1425 1440 1459 1832 2852 2864 2889 2902 2961 2986", "structure_Å": "Al1 0.00 0.00 1.19; C2 1.40 2.66 2.58; H3 1.88 3.58 2.98; H4 2.11 2.19 1.88; H5 1.26 1.98 3.45; N6 0.13 2.95 1.93; C7 -0.80 3.58 2.85; H8 -1.01 2.92 3.72; H9 -1.76 3.80 2.35; H10 -0.40 4.53 3.25; H11 0.01 -0.33 2.75; Zr(s) 0.18 0.27 -1.49; Al(s) -0.37 2.70 0.15; Al(s) -2.42 0.76 0.03; Al(s) 0.79 -2.37 -0.31"}}, "run_times": ["a search for a fragment's poses with the learned potential PET-MAD (95 atoms): 741 s on 16 vCPUs (AMD EPYC).", "a search for a step's saddles with the learned potential PET-MAD (95 atoms): 691 s on 16 vCPUs (Intel Xeon).", "rev-vdW-DF2 search for a saddle and its ends in our DFT code, with the learned potential PET-MAD choosing the steps (95 atoms): 637 s on 16 vCPUs (AMD EPYC).", "rev-vdW-DF2 relaxation of a slab in our DFT code (84 atoms): 34 s on 16 vCPUs (Intel Xeon).", "rev-vdW-DF2 single point on a slab in our DFT code, with a search for lower electronic states, 3 runs (84 to 95 atoms): 63 to 733 s each on 16 vCPUs (AMD EPYC, Intel Xeon).", "r²SCAN+rVV10 single point on a slab in our DFT code, with a search for lower electronic states, 2 runs (84 to 95 atoms): 99 to 280 s each on 16 vCPUs (AMD EPYC, Intel Xeon).", "optB88-vdW single point on a slab in our DFT code, with a search for lower electronic states, 2 runs (84 to 95 atoms): 32 to 56 s each on 16 vCPUs (AMD EPYC).", "RPBE single point on a slab in our DFT code, with a search for lower electronic states, 2 runs (84 to 95 atoms): 31 to 67 s each on 16 vCPUs (AMD EPYC, Intel Xeon).", "searches for saddles and their ends with a learned potential, and not DFT (95 atoms): 13 s on one shared H100.", "rev-vdW-DF2 force constants of an adsorbate by finite differences in our DFT code, 2 runs (95 atoms): 400 to 401 s each on 16 vCPUs (AMD EPYC)."]}